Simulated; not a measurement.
{"formula": "SrCu2Sb2", "space_group": "I4/mmm", "property": "Mössbauer parameters", "of": {"nucleus": "121Sb"}, "method": {"name": "r²SCAN", "program": "dft", "known_error": "In our tests its isomer shifts missed 16 measured ones by 0.5 mm/s on average, and its quadrupole couplings missed 83 measured ones of various elements, three of them Sb's, by 10% in the median."}, "notes": ["The parameters are for atoms at rest. Velocities are for the γ ray of 37.13 keV. The coupling is eQVzz, for the ground level's tabulated quadrupole moment Q of −543 mb (Stone, IAEA, INDC(NDS)-0833, 2021).", "The isomer shift is against InSb, from the density at the nucleus by a straight line that is fitted to the measured shifts of 16 sites. In our tests that line put InSb itself at +0.47 mm/s, and not at zero. How well it ranks similar crystals hasn't been tested.", "Spin–orbit coupling is left out, which can move the gradients at and beside Sb. In our tests it moved some heavy elements' by next to nothing, and Bi's in Bi₂Se₃ by over half."], "caution": "The crystal's structure or ground state is in some doubt; see the notes after the results.", "structure": {"cell": {"a": 4.485, "c": 11.451}, "sites": [["Sr", "2a", 0, 0, 0], ["Cu", "4d", 0, 0.5, 0.25], ["Sb", "4e", 0, 0, 0.3678]], "relaxed_in": "r²SCAN", "starting_structure": "a calculated one from the Open Quantum Materials Database"}, "values": {"sites": {"Sb": {"isomer_shift_mm_per_s": 0.6, "quadrupole_coupling_mm_per_s": -11.17, "Vzz_1e21_V_per_m2": 25.5, "asymmetry": 0, "Vzz_axis": "along c"}}}, "ground_state": {"method": "r²SCAN", "program": "dft", "energy_above_hull_meV_per_atom": 49, "magnetic_order": "none"}, "notes_on_the_results": {"notes": ["By Löwdin's projections, Sb's valence shell holds 1.61 s and 3.89 p electrons, of which the p orbital along the axis of Vzz holds 1.10 electrons, and the two across it 1.39 each on average. These counts move charge from anions to cations, so they compare only between sites with like neighbours, and to about 0.03 electron. In our tests such counts followed large changes of a gradient, but not always those of about 10%. In a few test crystals an s electron was worth about −19 mm/s of shift, and a p electron +1.", "The remaining notes are on the crystal's structure and ground state.", "The crystal lies 49 meV per atom above another structure of this formula, one from the Materials Project in space group P4/nmm."]}, "run_times": {"this_property": ["r²SCAN single point with electric field gradients (5 atoms, 3,888 k-points): 12 s on 16 vCPUs (Intel Xeon).", "r²SCAN single point with electric field gradients (5 atoms, 1,600 k-points): 9 s on 4 vCPUs (AMD EPYC).", "r²SCAN single point (5 atoms, 864 k-points): 25 s on 4 vCPUs (Intel Xeon).", "Together these used 5.5 vCPU-minutes."]}}